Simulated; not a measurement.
{"formula": "Nb2Te2Se", "space_group": "C2/m", "property": "relaxed structure and formation energy", "method": {"name": "r²SCAN", "program": "dft", "known_error": "On compounds other than oxides and halides in our tests, it missed measured formation enthalpies by 0.06 eV per atom and volumes by 1.6% on average. Its competing phases and elements may have used any of our builds. Put on one zero, their energies agreed within 0.13 meV per atom in nine of ten, but about one magnetic run in fifty ended in another state."}, "notes": ["A learned potential took the relaxation's first steps, and DFT finished it. No distortion of lower symmetry was looked for, except any that an order of spins or orbitals brings, so the crystal may be unstable against one.", "The values with spin–orbit coupling rest on a further run, with no atom moved. All the others leave it out.", "The hull is built from a list of measured and predicted phases of these elements, in the same method. Most of those were relaxed by a learned potential and then loosely by DFT, which in a few left the potential's cell as it was.", "In our tests the cohesive energies of 22 transition metals missed by 0.4 eV per atom on average, and a compound carries its elements' errors in proportion.", "The states at the Fermi level are averaged over about 0.1 eV.", "A label such as Nb1 counts that element's sites, in the structure's order.", "The formation energy is relative to bcc Nb, trigonal Te and trigonal Se.", "Our list of phases has no other structure of this formula, so none was compared."], "structure": {"cell": {"a": 15.157, "b": 3.532, "c": 10.437, "beta": 122.2}, "sites": [["Nb", "4i", 0.1695, 0, 0.373], ["Nb", "4i", 0.2546, 0, 0.128], ["Te", "4i", 0.0896, 0, 0.8313], ["Te", "4i", 0.3739, 0, 0.4611], ["Se", "4i", 0.3679, 0, 0.8414]], "relaxed_in": "r²SCAN", "before_relaxation": {"source": "a calculated one, made by putting other elements into a structure from the Materials Project or the Crystallography Open Database and relaxing it with the learned potential PET-OMat", "space_group": "C2/m", "cell": {"a": 14.843, "b": 3.595, "c": 10.458, "beta": 122.62}, "sites": [["Nb", "4i", 0.1649, 0, 0.3733], ["Nb", "4i", 0.2543, 0, 0.1304], ["Te", "4i", 0.0873, 0, 0.8276], ["Te", "4i", 0.3752, 0, 0.4592], ["Se", "4i", 0.3719, 0, 0.8418]]}}, "values": {"formation_energy_eV_per_atom": -0.689, "energy_above_hull_meV_per_atom": 30, "cohesive_energy_eV_per_atom": 4.68, "band_gap_eV": 0.0, "states_at_fermi_level_per_eV_per_atom": 0.32, "unenhanced_sommerfeld_coefficient_mJ_per_K2_per_mol_of_atoms": 0.74, "density_g_per_cm3": 7.3, "volume_Å3_per_atom": 23.64, "magnetic_order": "none", "formation_energy_with_spin_orbit_eV_per_atom": -0.685, "band_gap_with_spin_orbit_eV": 0.0, "states_at_fermi_level_with_spin_orbit_per_eV_per_atom": 0.31, "dimensions_of_bonding": 3, "is_polar": false, "nearest_neighbours_Å": {"Nb–Se": 2.66, "Nb–Te": 2.72}, "neighbours": {"Nb1": "2 Se at 2.66 Å, 4 Te (1 at 2.72, 2 at 2.79 and 1 at 3.32 Å) and 5 Nb (2 at 3.03, 1 at 3.42 and 2 at 3.53 Å) [NbSe₂Te₄ octahedron, uneven bonds, angles 79 to 113°]", "Nb2": "2 Se at 2.70 Å, 4 Te (1 at 2.76, 2 at 2.79 and 1 at 2.94 Å) and 5 Nb (2 at 3.14, 1 at 3.42 and 2 at 3.53 Å) [NbSe₂Te₄ octahedron, angles 78 to 111°]", "Te1": "4 Nb (1 at 2.76, 2 at 2.79 and 1 at 3.32 Å)", "Te2": "4 Nb (1 at 2.72, 2 at 2.79 and 1 at 2.94 Å)", "Se": "4 Nb (2 at 2.66 and 2 at 2.70 Å)"}, "lowest_mixture_of_other_formulas": [{"formula": "Nb3Se4", "space_group": "P6_3/m", "share_of_atoms": 0.35, "formation_energy_eV_per_atom": -1.028, "structure_is_from": "the Materials Project"}, {"formula": "Nb3Te4", "space_group": "P6_3/m", "share_of_atoms": 0.35, "formation_energy_eV_per_atom": -0.559, "structure_is_from": "the Materials Project"}, {"formula": "NbTe2", "space_group": "P6_3/mmc", "share_of_atoms": 0.3, "formation_energy_eV_per_atom": -0.546, "structure_is_by_analogy": true}], "energy_above_that_mixture_meV_per_atom": 30}, "notes_on_the_results": {"notes": ["Through its 4 Te and 2 Se, each Nb shares a face with 1 Nb, edges with 4 Nb, and corners with 7 Nb (Nb–Se/Te–Nb 122 to 141°).", "The strongest bonds, judged by their lengths, form a three-dimensional network, which would be layers without the Nb–Te bonds of 3.32 Å or more.", "The NbTe₂ in the mixture lies 8 meV per atom below a measured form, which is in space group C2/m (COD 2310357).", "No lower state came from starting with parallel spins."]}, "run_times": {"relaxation_and_ground_state": ["The learned potential PET-MAD, first guess at the structure, which DFT may not use (10 atoms): 10 s on 4 vCPUs (Intel Xeon).", "r²SCAN single point, 3 runs (10 atoms): from 7 s (160 k-points, light settings) to 41 s (160 k-points, spin-polarised, light settings) on 4 vCPUs, summing to 57 s.", "r²SCAN single point (10 atoms, 160 k-points, spin-polarised, light settings): 3 s on one H100 GPU.", "r²SCAN single point (10 atoms, 400 k-points): 14 s on 16 vCPUs (AMD EPYC).", "r²SCAN relaxation (10 atoms, 192 k-points, 8 steps): 53 s on 4 vCPUs (Intel Xeon Platinum 8488C).", "r²SCAN single point with band energies (10 atoms, 225 k-points, bands at 270 k-points): 21 s on 16 vCPUs (AMD EPYC).", "r²SCAN single point with density of states (10 atoms, 108 k-points, 864-point k-mesh for the density of states): 3 s on one H100 GPU.", "r²SCAN+SOC single point with density of states (10 atoms, 108 k-points, 864-point k-mesh for the density of states): 4 s on one H100 GPU.", "Together these used 17 vCPU-minutes and 10 s of an H100."]}}